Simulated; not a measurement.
{"formula": "Tl2(SeO3)3", "space_group": "P2_1/c", "property": "band gap", "method": {"name": "HSE06, without phonons or spin–orbit coupling, but for the values that name the coupling", "program": "dft", "known_error": "In our tests on 150 semiconductors to which it gave 1 to 4 eV, HSE06 missed the measured gap by 0.3 eV on average, and was up to about 1 eV too narrow in ionic ones."}, "notes": ["HSE06's band edges were sought on its k-mesh, at points where the ground state's bands lie at or near their edges, and where its own levels pointed to a narrower gap. So a place that symmetry doesn't fix is usually taken from those bands, and is only rough.", "The change that spin–orbit coupling makes to the gap is from HSE06 made self-consistent with it.", "Coordinates of k are in the reciprocal axes of the conventional cell."], "values": {"band_gap_eV": 3.72, "gap_type": "indirect", "valence_top_at": "zone-boundary point k = (0.5, 0.5, 0)", "conduction_bottom_at": "near k = (0.36, 0, −0.19)", "least_direct_gap_eV": 3.75, "least_direct_gap_at": "near k = (0.39, 0, −0.27)", "band_gap_with_spin_orbit_eV": 3.72, "gap_type_with_spin_orbit": "indirect, but nearly direct", "least_direct_gap_with_spin_orbit_eV": 3.75}, "structure": {"cell": {"a": 4.535, "b": 11.294, "c": 16.783, "beta": 98.77}, "sites": [["Tl", "4e", 0.1042, 0.1492, 0.376], ["Tl", "4e", 0.3847, 0.5617, 0.706], ["Se", "4e", 0.1255, 0.6762, 0.3122], ["Se", "4e", 0.2352, 0.1062, 0.9573], ["Se", "4e", 0.3098, 0.0588, 0.5871], ["O", "4e", 0.0658, 0.536, 0.9185], ["O", "4e", 0.0564, 0.5264, 0.5892], ["O", "4e", 0.0564, 0.0646, 0.2493], ["O", "4e", 0.0795, 0.2354, 0.9826], ["O", "4e", 0.1586, 0.7416, 0.7261], ["O", "4e", 0.3728, 0.1696, 0.8754], ["O", "4e", 0.3972, 0.1293, 0.6773], ["O", "4e", 0.4059, 0.5861, 0.1114], ["O", "4e", 0.4556, 0.6105, 0.3412]], "relaxed_in": "r²SCAN+rVV10", "starting_structure": "a measured one from the Crystallography Open Database"}, "ground_state": {"method": "r²SCAN+rVV10", "program": "dft", "energy_above_hull_meV_per_atom": 0, "band_gap_eV": 2.8, "band_gap_with_spin_orbit_eV": 2.81, "magnetic_order": "none"}, "run_times": {"this_property": ["HSE06 single point with band energies, 2 runs (56 atoms): 74 s (6 k-points, bands at 3 k-points) and 1.7 min (10 k-points, bands at 9 k-points) on 32 vCPUs (Intel Xeon).", "HSE06+SOC single point with band energies (56 atoms, 6 k-points, bands at 3 k-points): 10 min on 32 vCPUs (Intel Xeon).", "Together these used 7.0 vCPU-hours."]}}